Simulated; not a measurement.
{"formula": "Sc4Co2NiIr", "space_group": "R-3m", "property": "plasma frequency and Fermi velocity", "method": {"name": "r²SCAN", "program": "The DFT code and BoltzTraP2 26.3.1", "known_error": "In our tests on 28 metals, its plasma frequencies missed the measured ones by 13% in the median and were mostly too high, most of all in the magnets Fe and FeSn, at 1.7 and 2.6 times the measured."}, "notes": ["BoltzTraP2 interpolated the bands from 169 irreducible k-points. The sums over the Fermi surface are at 300 K, without spin–orbit coupling. The plasma frequency is Drude's, unscreened. All electrons are taken to have one mean free path λ, which isn't calculated. Correlations that make electrons heavier are left out.", "These are the figures of the magnetic order that is given, and can change much with that order.", "The remaining notes are on the crystal's structure and ground state.", "r²SCAN puts the magnetic metals Cr, Fe and Co too low in energy beside many of their compounds, so one that has been made can seem unstable, most of all where that element is among its competing phases.", "r²SCAN can give a metal moments that are too large, or that the real one lacks, and can choose the wrong order."], "caution": "The crystal's structure or ground state is in some doubt; see the notes after the results.", "values": {"plasma_frequency_eV": 4.23, "rms_fermi_velocity_1e5_m_per_s": 5.63, "resistivity_times_mean_free_path_1e-16_ohm_m2": 15.9, "lowest_plasma_frequency_eV": 4.19, "highest_plasma_frequency_eV": 4.32, "resistivity_times_mean_free_path_along_best_axis_1e-16_ohm_m2": 15.4, "resistivity_times_mean_free_path_along_worst_axis_1e-16_ohm_m2": 16.2, "spin_polarisation_of_current_percent": 59}, "structure": {"cell": {"a": 4.488, "c": 21.999}, "sites": [["Sc", "6c", 0, 0, 0.1248], ["Sc", "6c", 0, 0, 0.3749], ["Co", "6c", 0, 0, 0.2503], ["Ni", "3a", 0, 0, 0], ["Ir", "3b", 0, 0, 0.5]], "relaxed_in": "r²SCAN", "starting_structure": "a calculated one from the Alexandria database"}, "ground_state": {"method": "r²SCAN", "program": "dft", "energy_above_hull_meV_per_atom": 9, "magnetic_order": "ferromagnetic", "kind_of_order_is_decided_in_this_method": false}, "notes_on_the_results": {"notes": ["The plasma frequency is 4.19 eV in the ab plane and 4.32 along c, with a root mean square of 4.23.", "The resistivity times λ is 16.2 × 10⁻¹⁶ Ω m² in the ab plane and 15.4 along c, with a harmonic mean of 15.9.", "The mean plasma frequency is 3.78 eV for the majority spin and 1.91 eV for the minority spin, which add in squares. In these sums the two spins have 0.26 and 0.09 states per eV and atom, with root-mean-square velocities of 5.85 and 4.98 × 10⁵ m/s. With one relaxation time, the current's spin polarisation is 59%, in favour of the majority spin.", "The remaining notes are on the crystal's structure and ground state.", "The magnetic order is undecided, since the lowest states are too close to rank with confidence."]}, "run_times": {"this_property": ["r²SCAN single point with band energies, 3 runs (8 atoms, 864 k-points, spin-polarised): from 15 s (bands at 88 k-points) to 21 s (bands at 320 k-points) on 16 vCPUs (AMD EPYC), summing to 55 s.", "BoltzTraP2, band interpolation and Boltzmann transport, 2 runs (8 atoms): 6 s (6 bands, 88 irreducible k-points) and 7 s (7 bands, 169 irreducible k-points) on 4 vCPUs (AMD EPYC).", "Together these used 16 vCPU-minutes."]}}